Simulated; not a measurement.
{"material": "amorphous Al₆₇Y₃₃ oxynitride with 28% N", "family": "silicate glasses and oxynitrides", "design": {"base": "Al", "second": "Y", "second_percent": 33, "third": null, "third_percent": 0, "fourth": null, "fourth_percent": 0, "nitrogen": 28}, "nominal_atomic_percent": {"Al": 28.93, "N": 15.91, "O": 40.91, "Y": 14.25}, "method": "One cell of this glass, which learned potentials quenched from the melt and DFT then relaxed. One cell's values scatter about the glass's. Springs kept the hot anions from pairing. So fast a quench leaves more disorder than a real glass has, and the composition may really crystallise or unmix. VASP then calculated the cells in r²SCAN+rVV10 at one k-point, without spin. A cell counts as relaxed if no force is over 0.15 eV/Å. A learned potential proposes how the ions follow a strain or a field, and directions in which it slides are pinned. That can leave one cell's modulus a fifth too high. The moduli are Voigt's averages, an upper bound. Neighbours are counted within 1.32 times the cation's usual distance to its three nearest anions, and their means are over the cations. The mean bond length averages each kind of bond's median. The formation energy is from the elements' crystals and molecules, whose runs had their own cutoff and k-meshes, with no correction. The electrons' responses are plain r²SCAN's. The spectrum is of independent electrons on a finer mesh, with the empty bands raised by HSE06's shift. Tauc's line is fitted where α is 30,000 to 200,000 per cm, and no gap is given where it ends well below the cells' lowest transitions. The index is at 633 nm, from ε∞ in a finite field, with that spectrum's dispersion.", "check_against_measurements": {"summary": "Against measurements on dense films and bulk glasses of oxides and oxynitrides, this method's mean error, and its root-mean-square error in a change, were: density 1% low and 5% (45 cases); Young's modulus 18% low and 21% (29 cases); index 1% high and 3% (34 cases); dielectric constant κ 3% low and 37% (76 cases); Tauc gap 13% low and 23% (31 cases, and 1 with no value). Over amorphous materials of all sorts, they were 1% high and 2% for 50 bond lengths, and 1% high and 13% for 53 coordination numbers. No formation energy or thermal conductivity was compared.", "properties": {"density": {"bar": "met", "least_change_taken_as_resolved": "12%"}, "Young's modulus": {"bar": "missed, with an error in a change of 21% (23% among films), against a bar of 11% and 64% for predicting no change", "least_change_taken_as_resolved": "26%"}, "refractive index": {"bar": "missed, with an error in a change of 4.1% among films, against a bar of 3.5% and 19% for predicting no change", "least_change_taken_as_resolved": "7%"}, "dielectric constant κ": {"bar": "missed, with an error in a change of 37% (45% among films), against a bar of 15% and 90% for predicting no change", "least_change_taken_as_resolved": "45%"}, "Tauc gap": {"bar": "missed, with an error in a change of 23%, against a bar of 9% and 39% for predicting no change", "least_change_taken_as_resolved": "26%"}, "mean bond length": {"bar": "missed, with an error in a change of 2.7% among films, against a bar of 2% and 22% for predicting no change", "least_change_taken_as_resolved": "4%"}, "mean coordination number": {"bar": "missed, with an error in a change of 13% (15% among films), against a bar of 10% and 69% for predicting no change", "least_change_taken_as_resolved": "17%"}}}, "atoms_in_the_cell": {"Al": 28, "N": 16, "O": 39, "Y": 14}, "density_g_per_cm3": 3.93, "youngs_modulus_gpa": 127.596, "mean_coordination": 4.833, "mean_bond_length_angstrom": 2.045, "formation_energy_ev_per_atom": -2.807, "static_dielectric_constant": 13.887, "refractive_index": 1.964, "tauc_gap_ev": 3.727, "bulk_modulus_gpa": 99.004, "shear_modulus_gpa": 49.64, "electronic_dielectric_constant": 3.723, "hse06_gap_between_levels_at_gamma_ev": 3.433, "failures": [], "structure_from_the_learned_potential": {"cubic_cell_side_angstrom": 10.675, "positions_angstrom": {"Al": [[3.803, 9.892, 2.892], [1.344, 9.632, 4.346], [10.659, 1.788, 4.365], [3.852, 1.008, 8.029], [8.046, 3.514, 4.867], [10.293, 10.455, 6.638], [3.134, 1.449, 4.747], [0.134, 5.233, 8.514], [5.341, 4.466, 4.178], [6.87, 9.191, 2.522], [0.985, 0.52, 9.276], [8.408, 4.013, 10.625], [9.109, 8.54, 3.603], [7.785, 0.563, 4.96], [1.823, 3.108, 2.452], [10.475, 4.816, 3.565], [5.846, 2.478, 6.535], [3.911, 7.638, 5.241], [3.317, 1.265, 0.399], [7.749, 4.599, 7.838], [6.093, 2.106, 9.447], [7.593, 5.237, 2.456], [4.831, 6.876, 2.529], [9.972, 8.638, 8.79], [10.042, 1.874, 1.125], [2.667, 6.328, 10.388], [8.014, 10.586, 0.03], [10.601, 5.364, 0.805]], "N": [[7.146, 4.959, 4.182], [3.088, 10.305, 1.222], [7.06, 6.184, 7.534], [3.526, 6.618, 1.33], [9.502, 0.95, 5.522], [7.495, 3.322, 6.573], [9.097, 9.119, 10.33], [3.936, 5.111, 9.611], [0.185, 8.89, 3.147], [5.235, 8.223, 6.405], [7.676, 9.72, 4.021], [2.68, 6.965, 6.494], [4.951, 2.417, 8.111], [2.922, 8.748, 4.045], [4.43, 6.127, 4.193], [2.597, 1.29, 9.344]], "O": [[9.848, 3.493, 4.52], [7.3, 3.846, 1.329], [1.138, 5.171, 10.018], [0.878, 9.329, 6.104], [0.923, 9.41, 9.039], [10.42, 6.961, 8.208], [10.001, 3.457, 0.408], [9.114, 7.355, 4.932], [7.253, 3.511, 9.377], [4.712, 3.439, 5.505], [7.412, 2.062, 4.05], [0.297, 2.089, 2.6], [3.135, 7.763, 9.404], [9.101, 9.384, 7.423], [5.015, 3.52, 2.746], [9.446, 4.151, 8.279], [3.31, 0.781, 6.382], [5.181, 8.644, 2.544], [0.908, 5.743, 4.563], [0.746, 7.062, 0.887], [6.095, 8.066, 9.495], [6.583, 10.053, 0.983], [9.37, 5.449, 2.378], [2.74, 2.852, 1.004], [4.348, 0.771, 3.587], [5.127, 1.971, 0.265], [8.424, 1.22, 1.161], [8.091, 7.932, 2.21], [4.516, 10.127, 8.625], [1.048, 4.696, 2.237], [9.012, 5.683, 10.501], [1.382, 4.474, 7.447], [0.225, 0.716, 0.162], [2.351, 3.038, 4.154], [7.348, 0.781, 9.252], [6.699, 0.774, 6.405], [1.467, 0.716, 4.456], [6.255, 6.175, 1.645], [0.043, 0.988, 7.895]], "Y": [[2.571, 3.555, 9.109], [2.772, 8.944, 7.567], [1.84, 6.966, 2.816], [2.68, 4.82, 5.693], [0.471, 9.27, 0.912], [4.459, 8.96, 0.024], [4.911, 4.442, 0.795], [7.745, 7.406, 0.079], [6.278, 1.765, 2.263], [0.261, 7.189, 6.082], [7.024, 6.922, 5.494], [4.971, 6.572, 8.188], [8.748, 1.922, 7.719], [6.461, 9.56, 7.674]]}}, "structure_relaxed_by_dft": {"cubic_cell_side_angstrom": 10.637, "positions_angstrom": {"Al": [[3.817, 9.846, 2.893], [1.348, 9.553, 4.336], [0.051, 1.781, 4.339], [3.844, 1.031, 8.006], [8.033, 3.461, 4.84], [10.331, 10.42, 6.57], [3.165, 1.434, 4.742], [10.485, 5.283, 8.657], [5.313, 4.419, 4.105], [6.88, 9.154, 2.555], [0.985, 0.545, 9.197], [8.419, 4.012, 10.436], [9.13, 8.413, 3.614], [7.789, 0.487, 4.92], [1.856, 3.108, 2.445], [10.468, 4.823, 3.581], [5.852, 2.407, 6.446], [3.931, 7.584, 5.208], [3.3, 1.266, 0.388], [7.546, 4.523, 7.851], [6.03, 2.162, 9.403], [7.61, 5.162, 2.419], [4.879, 6.818, 2.481], [9.878, 8.699, 8.761], [10.035, 1.888, 1.14], [2.556, 6.369, 10.359], [7.992, 10.597, 0.089], [10.571, 5.331, 0.859]], "N": [[7.127, 4.899, 4.146], [3.051, 10.263, 1.234], [6.991, 6.145, 7.463], [3.582, 6.645, 1.26], [9.505, 0.915, 5.433], [7.492, 3.271, 6.557], [9.041, 9.134, 10.319], [3.775, 5.103, 9.506], [0.217, 8.822, 3.109], [5.216, 8.217, 6.385], [7.668, 9.53, 4.121], [2.746, 6.892, 6.493], [4.957, 2.413, 8.011], [2.94, 8.703, 4.053], [4.439, 6.091, 4.151], [2.591, 1.31, 9.3]], "O": [[9.832, 3.475, 4.498], [7.386, 3.786, 1.293], [1.04, 5.166, 10.001], [0.864, 9.199, 6.074], [0.89, 9.413, 8.939], [10.197, 7.001, 8.242], [9.98, 3.472, 0.452], [9.188, 7.211, 4.943], [6.893, 3.766, 9.461], [4.7, 3.316, 5.388], [7.356, 2.0, 4.056], [0.359, 2.068, 2.589], [3.082, 7.775, 9.342], [9.022, 9.559, 7.448], [4.99, 3.564, 2.62], [9.189, 4.019, 8.557], [3.287, 0.726, 6.374], [5.193, 8.592, 2.541], [1.003, 5.695, 4.546], [0.88, 7.054, 0.829], [6.067, 8.014, 9.478], [6.562, 10.093, 1.059], [9.38, 5.473, 2.379], [2.691, 2.855, 0.951], [4.368, 0.758, 3.578], [5.075, 1.961, 0.245], [8.451, 1.186, 1.278], [8.091, 7.898, 2.2], [4.522, 10.114, 8.605], [1.077, 4.695, 2.238], [9.076, 5.703, 10.432], [1.052, 4.676, 7.391], [0.21, 0.755, 0.106], [2.322, 3.009, 4.169], [7.367, 0.931, 9.313], [6.74, 0.736, 6.391], [1.498, 0.669, 4.455], [6.301, 6.126, 1.593], [0.145, 1.062, 7.767]], "Y": [[2.343, 3.584, 9.119], [2.804, 8.967, 7.49], [1.906, 6.939, 2.802], [2.662, 4.764, 5.744], [0.517, 9.272, 0.912], [4.428, 8.888, 0.041], [4.961, 4.443, 0.629], [7.739, 7.377, 0.075], [6.292, 1.799, 2.201], [0.357, 6.986, 6.187], [7.034, 6.905, 5.436], [4.887, 6.554, 8.127], [8.707, 1.765, 7.614], [6.448, 9.497, 7.666]]}}, "run_times": ["melt and quench on the learned potential PET-MAD-S 1.6 (with VASP's single points, to correct its pressure), 6 runs (97 to 102 atoms): 3,048 to 6,512 s each on 4 vCPUs (AMD EPYC, Intel Xeon).", "r²SCAN+rVV10 relaxation in VASP, 6 runs (97 to 102 atoms): 295 to 757 s each on 16 vCPUs (AMD EPYC, Intel Xeon).", "r²SCAN response to a field in VASP, 4 runs (97 to 102 atoms): 744 to 1,885 s each on 16 vCPUs (AMD EPYC, Intel Xeon).", "r²SCAN+rVV10 force constants in VASP, 4 runs (97 to 102 atoms): 462 to 822 s each on 16 vCPUs (AMD EPYC).", "r²SCAN+rVV10 elastic constants in VASP, 6 runs (97 to 102 atoms): 652 to 1,223 s each on 16 vCPUs (AMD EPYC, Intel Xeon).", "HSE06 levels in VASP, 4 runs (97 to 102 atoms): 163 to 213 s each on 16 vCPUs (AMD EPYC).", "r²SCAN optical spectrum in VASP, 4 runs (97 to 102 atoms): 472 to 924 s each on 16 vCPUs (AMD EPYC, Intel Xeon)."]}